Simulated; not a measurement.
{"material": "amorphous Ge₂₃Se₅₈Te₁₉", "family": "infrared chalcogenide glasses", "design": {"base": "Se", "second": "Ge", "second_percent": 23, "third": "Te", "third_percent": 19, "fourth": null, "fourth_percent": 0}, "nominal_atomic_percent": {"Ge": 23.0, "Se": 58.0, "Te": 19.0}, "method": "A learned potential (a NEP) cooled 6 melts of about 100 atoms (starting temperature 1200 K) at 0.7 K/ps, under 0.3 GPa, and another, PET-MAD, annealed them. r²SCAN+rVV10 then relaxed each glass's atoms and volume at 0 K. The melts were cooled under a load, which was chosen to bring six trial glasses near their measured densities. So fast a quench leaves more disorder than a real glass has, and the composition may really crystallise or unmix. VASP then calculated the cells in r²SCAN+rVV10 at one k-point, without spin. A cell counts as relaxed if no force is over 0.15 eV/Å. A learned potential proposes how the ions follow a strain or a field, and directions in which it slides are pinned. That can leave one cell's modulus a fifth too high. The moduli are Voigt's averages, an upper bound. Neighbours are counted within 0.4 Å of the sum of their covalent radii but not across four-membered rings, and their means are over the atoms. The mean bond length averages each kind of bond's median. The formation energy is from the elements' crystals and molecules, whose runs had their own cutoff and k-meshes, with no correction. The electrons' responses are plain r²SCAN's. The spectrum is of independent electrons on a finer mesh, with the empty bands raised by HSE06's shift. Tauc's line is fitted where α is 100,000 to 400,000 per cm. The index is at 1550 nm, from that spectrum alone. The index leaves out the defects' absorption, below the Tauc gap or under 0.25 eV in r²SCAN. A nearly gapless cell's index can be a fifth from the others'.", "check_against_measurements": {"summary": "Against measurements on chalcogenide films and glasses, this method's mean error, and its root-mean-square error in a change, were: density 3% low and 4% (32 cases, and 1 with no value); Young's modulus 14% low and 20% (32 cases); index 7% high and 11% (18 cases); dielectric constant κ 4% high and 24% (8 cases, and 2 with no value); Tauc gap 22% low and 29% (27 cases). Over amorphous materials of all sorts, they were 1% high and 2% for 50 bond lengths, and 1% high and 13% for 53 coordination numbers. Between like materials the Tauc gap did no better than predicting no change. There were too few cases to judge dielectric constant κ. No formation energy or thermal conductivity was compared.", "properties": {"density": {"bar": "met", "least_change_taken_as_resolved": "10%"}, "Young's modulus": {"bar": "missed, with an error in a change of 20%, against a bar of 13% and 44% for predicting no change", "least_change_taken_as_resolved": "22%"}, "refractive index": {"bar": "missed, with an error in a change of 11%, against a bar of 3.5% and 22% for predicting no change", "least_change_taken_as_resolved": "13%"}, "mean bond length": {"bar": "missed, with an error in a change of 2.7% among films, against a bar of 2% and 22% for predicting no change", "least_change_taken_as_resolved": "4%"}, "mean coordination number": {"bar": "missed, with an error in a change of 13% (15% among films), against a bar of 10% and 69% for predicting no change", "least_change_taken_as_resolved": "17%"}}, "failed": {"Tauc gap, between like materials": "an error in a change of 29%, against a bar of 9% and 24% for predicting no change"}}, "remarks": ["Tauc's line is fitted to the cells' mean r²SCAN spectrum of independent electrons, raised by that much, where α is 100,000 to 400,000 cm⁻¹."], "density_g_per_cm3": {"mean": 4.518, "standard_error": 0.036, "cells": 6}, "youngs_modulus_gpa": {"mean": 15.85, "standard_error": 0.834, "cells": 6}, "refractive_index": {"mean": 2.847, "standard_error": 0.028, "cells": 4}, "static_dielectric_constant": {"mean": 11.42, "standard_error": 0.154, "cells": 2}, "tauc_gap_ev": {"mean": 1.273, "standard_error": 0.033, "cells": 4}, "mean_coordination": {"mean": 2.473, "standard_error": 0.004, "cells": 6}, "mean_bond_length_angstrom": {"mean": 2.446, "standard_error": 0.002, "cells": 6}, "formation_energy_ev_per_atom": {"mean": -0.113, "standard_error": 0.002, "cells": 6}, "reuss_lower_bound_on_youngs_modulus_gpa": 14.368, "neighbours": {"Ge": {"Ge": {"number": 0.029, "median_distance_angstrom": 2.455}, "Se": {"number": 3.71, "median_distance_angstrom": 2.382}, "Te": {"number": 0.246, "median_distance_angstrom": 2.606}}, "Se": {"Ge": {"number": 1.471, "median_distance_angstrom": 2.382}, "Se": {"number": 0.178, "median_distance_angstrom": 2.361}, "Te": {"number": 0.345, "median_distance_angstrom": 2.571}}, "Te": {"Ge": {"number": 0.298, "median_distance_angstrom": 2.606}, "Se": {"number": 1.053, "median_distance_angstrom": 2.571}, "Te": {"number": 0.754, "median_distance_angstrom": 2.789}}}, "spectrum": {"note": "Near and below the gap it includes the defect states that so fast a quench leaves.", "photon_energy_ev": [0.3, 0.8, 1.3, 1.8, 2.3, 2.8, 3.3, 3.8, 4.3], "epsilon_2": [0.0, 1.442, 0.538, 2.198, 4.976, 7.015, 8.211, 7.407, 6.598]}, "notes_on_the_results": {"remarks": ["Cell 1 gave no response to a field. Its ε∞ was very uneven or far too large, as a level in the gap can make it, and is left out.", "Cell 4 gave no response to a field. The electrons didn't reach self-consistency.", "HSE06's highest filled and lowest empty levels at Γ, which may be a defect's, lie 0.60, 1.10, 1.43, 0.89 eV apart in the cells. It puts the six levels on each side of the gap 0.49 eV further apart, on average, than r²SCAN does.", "The cells' own indices are 2.880, 2.873, 2.872, 2.763, and those cells' mean density is 4.556 g/cm³."]}, "run_times": ["melt and quench on a learned NEP in LAMMPS, and an anneal on PET-MAD-S 1.6, 6 runs (100 atoms): 954 to 1,214 s each on 4 vCPUs (AMD EPYC).", "r²SCAN+rVV10 relaxation in VASP, 6 runs (100 atoms): 484 to 1,536 s each on 16 vCPUs (AMD EPYC).", "r²SCAN response to a field in VASP, 3 runs (100 atoms): 3,259 to 3,468 s each on 16 vCPUs (AMD EPYC).", "r²SCAN+rVV10 force constants in VASP, 3 runs (100 atoms): 762 to 890 s each on 16 vCPUs (AMD EPYC).", "r²SCAN+rVV10 elastic constants in VASP, 6 runs (100 atoms): 907 to 2,455 s each on 16 vCPUs (AMD EPYC, Intel Xeon).", "HSE06 levels in VASP, 4 runs (100 atoms): 182 to 514 s each on 16 vCPUs (AMD EPYC).", "r²SCAN optical spectrum in VASP, 4 runs (100 atoms): 595 to 842 s each on 16 vCPUs (AMD EPYC).", "r²SCAN response to a field in VASP, with no result: 13,614 s on 16 vCPUs (AMD EPYC)."]}